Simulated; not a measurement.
{"formula": "Rb4KTl3Cl8", "space_group": "R-3m", "property": "spin–orbit splittings at the band edges", "method": {"name": "r²SCAN with spin–orbit coupling", "program": "dft", "known_error": "In our tests on 11 semiconductors with no atom heavier than tellurium, r²SCAN's split-off energies were typically 5% under the measured ones (in Carrier and Wei, arXiv:cond-mat/0403409), while its gaps are usually too narrow, and its spin splittings have had only one test against measurement (Sakano et al., arXiv:1205.3005)."}, "notes": ["The bands, and so the gap, were made self-consistent with spin–orbit coupling, with no atom moved.", "The crystal has an inversion, which with time reversal keeps every level twofold, so no band's spins are split.", "Coordinates of k are in the reciprocal axes of the conventional cell.", "The remaining notes are on the crystal's structure and ground state.", "Without spin–orbit coupling, the gap in r²SCAN+rVV10 of a halide of Tl or Pb is typically about 10% too narrow.", "With spin–orbit coupling a gap in r²SCAN+rVV10 is usually too narrow, so it needn't be nearer the real one than the gap without."], "structure": {"cell": {"a": 9.122, "c": 22.239}, "sites": [["Rb", "3a", 0, 0, 0], ["Rb", "9e", 0.5, 0, 0], ["K", "3b", 0, 0, 0.5], ["Tl", "9d", 0.5, 0, 0.5], ["Cl", "6c", 0, 0, 0.2487], ["Cl", "18h", 0.1644, 0.8356, 0.5808]], "relaxed_in": "r²SCAN+rVV10", "starting_structure": "a calculated one from the Alexandria database"}, "values": {"r²SCAN_gap_without_the_coupling_eV": 4.24, "r²SCAN_gap_with_the_coupling_eV": 4.02, "valence_top_at": "zone-boundary point k = (0.5, 0, 0.5)", "conduction_bottom_at": "zone-boundary point k = (0, 0, 1.5)", "valence_spin_splitting_meV": 0, "valence_spin_splitting_coefficient_α_eV_Å": 0, "conduction_spin_splitting_meV": 0, "conduction_spin_splitting_coefficient_α_eV_Å": 0}, "ground_state": {"method": "r²SCAN+rVV10", "program": "dft", "energy_above_hull_meV_per_atom": 19, "magnetic_order": "none"}, "notes_on_the_results": {"notes": ["Without the coupling, the valence edge at the zone-boundary point k = (0.5, 0, 0.5) has three levels within 37 meV. With it, the second pair of levels there lies 30 meV lower than the first, and the third 38 meV lower. The closest fit to one threefold level has a split-off energy of 3.1 meV. That doesn't count as a value, since unrelated levels can fit so small an energy by chance.", "Without the coupling, the conduction edge isn't a threefold level that lies clear of the other bands, so it gets no split-off energy."]}, "run_times": {"this_property": ["r²SCAN single point, 2 runs (16 atoms): 8 s (4×4×4 k-mesh) and 12 s (16 k-points) on 4 vCPUs.", "r²SCAN single point with band energies, 2 runs (16 atoms, 16 k-points): 7 s (bands at 35 k-points) and 8 s (bands at 31 k-points) on 16 vCPUs (Intel Xeon).", "r²SCAN single point with band energies (16 atoms, 16 k-points, bands at 11 k-points): 7 s on 4 vCPUs (AMD EPYC).", "r²SCAN+SOC single point with band energies (16 atoms, 16 k-points, with a search for the band edges over many further k-points): 15 s on 16 vCPUs (Intel Xeon).", "Together these used 9.8 vCPU-minutes."]}}